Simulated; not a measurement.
{"formula": "KAg2PtF8", "space_group": "P-1", "property": "magnetic ground state among collinear orders", "method": {"name": "r²SCAN", "program": "dft", "known_error": "On insulators without a U in our tests, it told rightly whether a magnet has a net moment or is an antiferromagnet in 124 of 135, missed measured ordered moments by 0.4 μB on average, and gave an order to 9 of 22 that really have none. Its competing phases and elements may have used any of our builds. Put on one zero, their energies agreed within 0.13 meV per atom in nine of ten, but about one magnetic run in fifty ended in another state."}, "notes": ["The moments are spins alone, and a site's is that within a sphere whose radius is about 0.4 of its atom's shortest bond.", "A label such as F4 counts that element's sites, in the structure's order.", "The values with spin–orbit coupling rest on a further run, with no atom moved and the spins started along c. All the others leave it out."], "caution": "Some of these results are doubtful; see the notes after them.", "values": {"magnetic_order": "antiferromagnetic", "kind_of_order_is_decided_in_this_method": true, "net_moment_μB_per_formula_unit": 0.0, "site_moments_μB": {"Ag": [0.28, -0.28], "F4": [0.16, -0.16]}, "with_spin_orbit": {"sizes_of_spin_moments_μB": {"Ag": 0.28, "F": {"from": 0.0, "to": 0.15}}}, "without_it_on_the_same_k_points": {"sizes_of_spin_moments_μB": {"Ag": 0.28, "F": {"from": 0.0, "to": 0.16}}}, "list_of_orders": [{"order": "the ground state's order (spins opposed in none of the Ag–Ag pairs at 3.60 Å, all at 3.83 Å, none at 4.54 Å and all at 5.33 Å)", "energy_meV_per_magnetic_atom": -2.2}, {"order": "spins opposed in none of the Ag–Ag pairs at 3.60 Å, all at 3.83 Å, all at 4.54 Å and none at 5.33 Å", "energy_meV_per_magnetic_atom": -2.1}, {"order": "spins opposed in none of the Ag–Ag pairs at 3.60 Å, all at 3.83 Å, none at 4.54 Å and none at 5.33 Å", "energy_meV_per_magnetic_atom": -1.6}, {"order": "spins opposed in none of the Ag–Ag pairs at 3.60 Å, all at 3.83 Å, all at 4.54 Å and all at 5.33 Å", "energy_meV_per_magnetic_atom": -1.4}, {"order": "parallel spins", "energy_meV_per_magnetic_atom": 0}, {"order": "spins opposed in all of the Ag–Ag pairs at 3.60 Å, none at 3.83 Å, all at 4.54 Å and none at 5.33 Å", "energy_meV_per_magnetic_atom": 63}]}, "structure": {"cell": {"a": 4.543, "b": 5.329, "c": 7.416, "alpha": 91.38, "beta": 90.78, "gamma": 97.2}, "sites": [["K", "1a", 0, 0, 0], ["Ag", "2i", 0.479, 0.4975, 0.7574], ["Pt", "1b", 0, 0, 0.5], ["F", "2i", 0.1021, 0.7718, 0.308], ["F", "2i", 0.1175, 0.7827, 0.6884], ["F", "2i", 0.3705, 0.2307, 0.501], ["F", "2i", 0.5186, 0.269, -0.0025]], "relaxed_in": "r²SCAN", "starting_structure": "a calculated one from the Alexandria database"}, "ground_state": {"method": "r²SCAN", "program": "dft", "energy_above_hull_meV_per_atom": 54}, "notes_on_the_results": {"notes": ["By their coarse meshes of k-points, the list's energies can be several meV off.", "Spins are parallel out to 3.60 Å, and opposed in all of the Ag–Ag pairs at 3.83 Å and in none at 4.54 Å. The spins form (0 1 −1) layers 2.1 to 2.3 Å apart, two up and two down.", "This is the lowest state found from 20 collinear starts. The list's distances and energies, per Ag, are from rougher runs with fewer k-points, on the structure relaxed from parallel spins. With the full k-points, and relaxed only where that promised a gain, this state lies 2.1 meV per Ag below parallel spins. Relaxing this order promised next to no gain, so its structure is the one to which the parallel start relaxed. The list leaves out further states, from −1.3 up. In the list, the state at +63 is a metal.", "Where a spin is spread over several atoms, as here, the gap in r²SCAN was typically about half of HSE06's in our tests."]}}